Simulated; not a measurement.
{"formula": "LaHoS3", "space_group": "P2_1/m", "property": "electric field gradients and quadrupole couplings", "method": {"name": "r²SCAN", "program": "our DFT code", "known_error": "In our tests on 74 crystals, 83 quadrupole couplings of various elements lay typically 10% from the measured ones, and within 25% four times in five, though small ones can be far off."}, "notes": ["The gradients are for atoms at rest. Vzz is the tensor's principal value of largest size. A coupling is the size of eQVzz/h, for the isotope's tabulated quadrupole moment Q (Stone, IAEA, INDC(NDS)-0833, 2021). A site's number counts its element's sites in the structure's order.", "Any hyperfine field from the 4f moments of Ho is left out.", "The remaining notes are on the crystal's structure and ground state.", "Ho is calculated as trivalent, with its 4f electrons held in the core, so their moment and levels are left out. Its PAW file is pslibrary's, regenerated with an added f projector that was set by agreement with VASP."], "caution": "Some of these results are doubtful; see the notes after them.", "structure": {"cell": {"a": 11.103, "b": 4.013, "c": 21.688, "beta": 101.3}, "sites": [["La", "2e", 0.0914, 0.25, 0.3647], ["La", "2e", 0.1999, 0.25, 0.0365], ["La", "2e", 0.3094, 0.25, 0.2336], ["La", "2e", 0.6983, 0.25, 0.2663], ["Ho", "2e", 0.0291, 0.25, 0.85], ["Ho", "2e", 0.1806, 0.25, 0.5464], ["Ho", "2e", 0.4468, 0.25, 0.9166], ["Ho", "2e", 0.5223, 0.25, 0.5872], ["S", "2e", 0.0365, 0.25, 0.2296], ["S", "2e", 0.1249, 0.25, 0.6626], ["S", "2e", 0.2541, 0.25, 0.8243], ["S", "2e", 0.3647, 0.25, 0.4645], ["S", "2e", 0.4548, 0.25, 0.1343], ["S", "2e", 0.493, 0.25, 0.7195], ["S", "2e", 0.6429, 0.25, 0.0138], ["S", "2e", 0.6575, 0.25, 0.402], ["S", "2e", 0.7474, 0.25, 0.6725], ["S", "2e", 0.7948, 0.25, 0.8649], ["S", "2e", 0.9137, 0.25, 0.5354], ["S", "2e", 0.9423, 0.25, 0.0571]], "relaxed_in": "r²SCAN", "starting_structure": "a calculated one from the Materials Project"}, "values": {"sites": {"La1": {"Vzz_1e21_V_per_m2": 7.42, "asymmetry": 0.02, "Vzz_axis": "at 79° to its shortest bond (to S)", "isotope": "139La", "quadrupole_coupling_size_MHz": 37.0, "highest_NQR_line_MHz": 7.92}, "La2": {"Vzz_1e21_V_per_m2": 2.89, "asymmetry": 0.11, "Vzz_axis": "at 46° to its shortest bond (to S)", "isotope": "139La", "quadrupole_coupling_size_MHz": 14.4, "highest_NQR_line_MHz": 3.08}, "La3": {"Vzz_1e21_V_per_m2": -5.72, "asymmetry": 0.78, "Vzz_axis": "at 24° to its shortest bond (to S)", "isotope": "139La", "quadrupole_coupling_size_MHz": 28.5, "highest_NQR_line_MHz": 5.7}, "La4": {"Vzz_1e21_V_per_m2": 8.63, "asymmetry": 0.53, "Vzz_axis": "at 86° to its shortest bond (to S)", "isotope": "139La", "quadrupole_coupling_size_MHz": 43.0, "highest_NQR_line_MHz": 8.94}, "Ho1": {"Vzz_1e21_V_per_m2": null}, "Ho2": {"Vzz_1e21_V_per_m2": null}, "Ho3": {"Vzz_1e21_V_per_m2": null}, "Ho4": {"Vzz_1e21_V_per_m2": null}, "S1": {"Vzz_1e21_V_per_m2": -2.08, "asymmetry": 0.42, "isotope": "33S", "quadrupole_coupling_size_MHz": 3.49, "highest_NQR_line_MHz": 1.8}, "S2": {"Vzz_1e21_V_per_m2": -2.93, "asymmetry": 0.47, "isotope": "33S", "quadrupole_coupling_size_MHz": 4.92, "highest_NQR_line_MHz": 2.55}, "S3": {"Vzz_1e21_V_per_m2": 2.15, "asymmetry": 0.82, "isotope": "33S", "quadrupole_coupling_size_MHz": 3.61, "highest_NQR_line_MHz": 2.0}, "S4": {"Vzz_1e21_V_per_m2": -3.13, "asymmetry": 0.51, "isotope": "33S", "quadrupole_coupling_size_MHz": 5.25, "highest_NQR_line_MHz": 2.74}, "S5": {"Vzz_1e21_V_per_m2": -3.34, "asymmetry": 0.96, "isotope": "33S", "quadrupole_coupling_size_MHz": 5.6, "highest_NQR_line_MHz": 3.2}, "S6": {"Vzz_1e21_V_per_m2": -1.44, "asymmetry": 0.65, "isotope": "33S", "quadrupole_coupling_size_MHz": 2.41, "highest_NQR_line_MHz": 1.29}, "S7": {"Vzz_1e21_V_per_m2": -3.62, "asymmetry": 0.32, "isotope": "33S", "quadrupole_coupling_size_MHz": 6.07, "highest_NQR_line_MHz": 3.09}, "S8": {"Vzz_1e21_V_per_m2": -3.65, "asymmetry": 0.28, "isotope": "33S", "quadrupole_coupling_size_MHz": 6.12, "highest_NQR_line_MHz": 3.1}, "S9": {"Vzz_1e21_V_per_m2": 1.79, "asymmetry": 0.91, "isotope": "33S", "quadrupole_coupling_size_MHz": 3.01, "highest_NQR_line_MHz": 1.7}, "S10": {"Vzz_1e21_V_per_m2": -4.06, "asymmetry": 0.17, "isotope": "33S", "quadrupole_coupling_size_MHz": 6.81, "highest_NQR_line_MHz": 3.42}, "S11": {"Vzz_1e21_V_per_m2": -2.08, "asymmetry": 0.66, "isotope": "33S", "quadrupole_coupling_size_MHz": 3.49, "highest_NQR_line_MHz": 1.87}, "S12": {"Vzz_1e21_V_per_m2": -2.41, "asymmetry": 0.49, "isotope": "33S", "quadrupole_coupling_size_MHz": 4.05, "highest_NQR_line_MHz": 2.1}}}, "ground_state": {"method": "r²SCAN", "program": "our DFT code", "energy_above_hull_meV_per_atom": 0, "magnetic_order_without_4f_moments": "none"}, "notes_on_the_results": {"notes": ["In 10²¹ V/m², Vzz comes out as +6.7 (asymmetry 0.99) at Ho1, −6.27 (asymmetry 0.38) at Ho2, +7.45 (asymmetry 0.89) at Ho3 and −5.15 (asymmetry 0.26) at Ho4. That isn't given as a value, since the 4f electrons are frozen as a round shell, which leaves out their own gradient.", "Where the asymmetry is near 1, Vzz's sign and axis say little.", "The remaining notes are on the crystal's structure and ground state.", "Learned potentials relaxed some other structures of this formula and put them higher, and DFT didn't calculate them, so one may still be lower.", "At its size, the gap in r²SCAN is typically 20 to 40% too narrow, by our tests, and can be under half the real one."]}, "run_times": {"this_property": ["Our DFT code, r²SCAN single point with electric field gradients (40 atoms, 48 k-points): 27 s on 16 vCPUs (AMD EPYC)."]}}